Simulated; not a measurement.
{"formula": "Sr2LaGaO5", "space_group": "Fmmm", "property": "electronic permittivity and Born charges", "method": {"name": "HSE06 perturbation theory, with the ions held, on the structure from r²SCAN", "program": "dft", "known_error": "In our tests of HSE06 on 19 crystals without moments, the electronic permittivity was typically 2% from the measured one, and at worst 35% too low."}, "notes": ["The indices and the reflectance, at normal incidence, hold well below the gap and above the vibrations, and the polarisability is by Clausius and Mossotti's relation. A single permittivity is a mean over directions, and the single index and the reflectance follow from the mean electronic permittivity. The principal indices are listed lowest first, and the birefringence is their spread.", "Tensors have x along a and y in the plane of a and b, and a Born tensor is that of the atom at its site's listed position, with a row for each direction of the field. An element's sites are numbered in the structure's order.", "The structure's stability wasn't tested in HSE06.", "The remaining notes are on the crystal's structure and ground state.", "The gap in r²SCAN is typically 20 to 30% too narrow, by our tests."], "structure": {"cell": {"a": 9.583, "b": 9.702, "c": 11.353}, "sites": [["Sr", "8f", 0.25, 0.25, 0.25], ["Sr", "8g", 0.1734, 0, 0], ["La", "8h", 0, 0.3208, 0], ["Ga", "8i", 0, 0, 0.2486], ["O", "8e", 0.25, 0.25, 0], ["O", "16m", 0, 0.1474, 0.1463], ["O", "16n", 0.1429, 0, 0.356]], "relaxed_in": "r²SCAN", "starting_structure": "a calculated one from the Materials Project"}, "values": {"electronic_permittivity": 3.73, "refractive_index": 1.93, "principal_refractive_indices": [1.925, 1.932, 1.934], "birefringence": 0.009, "reflectance_below_the_gap": 0.101, "electronic_polarisability_Å3_per_formula_unit": 15.0, "electronic_permittivity_tensor": [[3.73, 0, 0], [0, 3.74, 0], [0, 0, 3.71]], "born_charges_e": [{"site": "Sr1", "mean": 2.53, "tensor": [[2.49, 0, 0], [0, 2.43, 0], [0, 0, 2.66]]}, {"site": "Sr2", "mean": 2.44, "tensor": [[2.58, 0, 0], [0, 2.5, 0], [0, 0, 2.25]]}, {"site": "La", "mean": 4.13, "tensor": [[4.32, 0, 0], [0, 4.26, 0], [0, 0, 3.8]]}, {"site": "Ga", "mean": 2.67, "tensor": [[2.24, 0, 0], [0, 2.56, 0], [0, 0, 3.19]]}, {"site": "O1", "mean": -2.54, "tensor": [[-3.44, 0.51, 0], [0.15, -2.3, 0], [0, 0, -1.9]]}, {"site": "O2", "mean": -2.34, "tensor": [[-1.83, 0, 0], [0, -2.61, 0.72], [0, 0.71, -2.57]]}, {"site": "O3", "mean": -2.27, "tensor": [[-2.27, 0, -0.21], [0, -2.12, 0], [-0.21, 0, -2.44]]}]}, "ground_state": {"method": "r²SCAN", "program": "dft", "energy_above_hull_meV_per_atom": 4, "magnetic_order": "none"}, "run_times": {"this_property": ["HSE06 single point (18 atoms, 16 k-points): 13 s on 16 vCPUs (AMD EPYC).", "HSE06 DFPT permittivity and Born charges with their ground state (18 atoms, 16 k-points, further k-points of its own for the field's response): 71 s on 16 vCPUs (AMD EPYC).", "Together these used 22 vCPU-minutes."]}}